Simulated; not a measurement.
{"formula": "Tl2Hg3S4", "space_group": "C2/c", "property": "the gap and the moments in a hybrid functional", "method": {"name": "a hybrid functional, starting from the crystal as relaxed in r²SCAN+rVV10", "program": "dft", "settings": {"hybrid": "r2SCANh"}, "run_in": "r²SCANh", "as_run": ["The DFT code calculated the crystal as relaxed in r²SCAN+rVV10, with no atom moved, in r²SCANh, which has 10% exact exchange at every range, with the rest of exchange and correlation from r²SCAN."], "in_general": "Bands and any moments are made self-consistent in the hybrid from the ground state's magnetic order, with atoms held and without spin–orbit coupling. The less a crystal screens, the more exact exchange it needs. In our tests against 125 nonmagnetic solids' measured gaps, HSE06 was mostly nearer where PBE0 gave under 5 eV, which averaged 0.5 too wide. PBE0 was nearer above. Beyond 6.5 eV both fell short. The DFT code gives the levels and the moments, and our own scripts find the band edges among them.", "caveats": ["Spin–orbit coupling, which is left out, may narrow this gap. In our tests on 202 insulators with thallium, pooled over methods from PBE and r²SCAN to hybrids and G₀W₀, it took 0.15 eV off the gap in the median, and up to 1.0."]}, "notes": ["The DFT code calculated the crystal as relaxed in r²SCAN+rVV10, with no atom moved, in r²SCANh, which has 10% exact exchange at every range, with the rest of exchange and correlation from r²SCAN."], "structure": {"cell": {"a": 11.538, "b": 6.734, "c": 12.999, "beta": 114.91}, "sites": [["Tl", "8f", 0.1744, 0.0786, 0.0499], ["Hg", "4e", 0, 0.125, 0.25], ["Hg", "8f", 0.059, 0.3869, 0.6527], ["S", "8f", 0.0888, 0.3516, 0.4265], ["S", "8f", 0.1804, 0.1117, 0.7556]], "relaxed_in": "r²SCAN+rVV10", "starting_structure": "a measured one from the Crystallography Open Database"}, "values": {"band_gap_by_r²SCANh_in_eV": 2.34}, "notes_on_the_results": {"notes": ["Band gap (r²SCANh): 2.34 eV, indirect, from a point near k = (0.73, 0.4, −0.24) to Γ. The least direct gap is 2.51 eV, at the zone-boundary point k = (0.5, 0.5, 0). Spin–orbit coupling, which is left out, may narrow this gap. In our tests on 202 insulators with thallium, pooled over methods from PBE and r²SCAN to hybrids and G₀W₀, it took 0.15 eV off the gap in the median, and up to 1.0. r²SCAN+rVV10's own gap is 1.77 eV, and its least direct gap is 1.98 eV. Here k is in the reciprocal axes of the conventional cell."]}, "run_times": {"this_calculation": ["r²SCANh single point with band energies (18 atoms, 24 k-points, bands at 4 k-points): 33 s on 16 vCPUs (AMD EPYC)."]}}